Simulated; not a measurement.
{"formula": "La3Mg3Pd2Pt", "space_group": "P-62m", "property": "plasma frequency and Fermi velocity", "method": {"name": "r²SCAN", "program": "The DFT code and BoltzTraP2 26.3.1", "known_error": "In our tests on 28 metals, its plasma frequencies missed the measured ones by 13% in the median and were mostly too high, most of all in the magnets Fe and FeSn, at 1.7 and 2.6 times the measured."}, "notes": ["BoltzTraP2 interpolated the bands from 528 irreducible k-points. The sums over the Fermi surface are at 300 K, without spin–orbit coupling. The plasma frequency is Drude's, unscreened. All electrons are taken to have one mean free path λ, which isn't calculated. Correlations that make electrons heavier are left out."], "structure": {"cell": {"a": 7.699, "c": 4.187}, "sites": [["La", "3f", 0.4139, 0, 0], ["Mg", "3g", 0.7683, 0, 0.5], ["Pd", "2d", "1/3", "2/3", 0.5], ["Pt", "1a", 0, 0, 0]], "relaxed_in": "r²SCAN", "starting_structure": "a calculated one from the Open Quantum Materials Database"}, "values": {"plasma_frequency_eV": 3.16, "rms_fermi_velocity_1e5_m_per_s": 3.37, "resistivity_times_mean_free_path_1e-16_ohm_m2": 18.2, "lowest_plasma_frequency_eV": 2.76, "highest_plasma_frequency_eV": 3.84, "resistivity_times_mean_free_path_along_best_axis_1e-16_ohm_m2": 12.4, "resistivity_times_mean_free_path_along_worst_axis_1e-16_ohm_m2": 23.9}, "ground_state": {"method": "r²SCAN", "program": "dft", "energy_above_hull_meV_per_atom": 9, "magnetic_order": "none"}, "notes_on_the_results": {"notes": ["The plasma frequency is 2.76 eV in the ab plane and 3.84 along c, with a root mean square of 3.16. On their own k-mesh, these sums have 0.80 states per eV and atom at the Fermi level.", "The resistivity times λ is 23.9 × 10⁻¹⁶ Ω m² in the ab plane and 12.4 along c, with a harmonic mean of 18.2."]}, "run_times": {"this_property": ["r²SCAN single point with band energies (9 atoms, 250 k-points, bands at 42 k-points): 27 s on 4 vCPUs (AMD EPYC).", "r²SCAN single point with band energies, 6 runs (9 atoms, 250 k-points): from 14 s (bands at 108 k-points) to 29 s (bands at 528 k-points) on 16 vCPUs (AMD EPYC), summing to 2.2 min.", "BoltzTraP2, band interpolation and Boltzmann transport, 4 runs (9 atoms, 7 bands): from 4 s (42 irreducible k-points) to 6 s (528 irreducible k-points) on 4 vCPUs (AMD EPYC), summing to 21 s.", "Together these used 39 vCPU-minutes."]}}